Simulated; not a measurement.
{"formula": "AlF3", "space_group": "R-3c", "property": "orbital make-up of the electronic states", "method": {"name": "r²SCAN, with Löwdin's projections of the states", "program": "our DFT code", "known_error": "In our tests on 61 crystals, our DFT code and VASP agreed within 0.05 eV on a centre and 1 point on a share nine times in ten, but another choice of orbitals often changes a share by 10 to 60% of itself, and typically moves a centre by 0.1 eV, or by 0.3 for an early metal's d and 0.7 for a metal's p."}, "notes": ["Our DFT code projects the states on free atoms' orbitals, made orthogonal by Löwdin's method, and our own script averages over energy, so counts and shares are approximate.", "A shell's centre is the mean energy of the middle 80% of its filled states, over all its element's atoms, and its marks are the means around their 10% and 90% points. Its count includes its share of the bonds, so a formally empty shell has one too.", "What a shell has below the lowest energy that is counted, as in the 2s bands of N, O and F, is left out, so its count can be short.", "Energies are from the valence-band top, and states are counted down to −12 eV. A shell may have gaps between its marks, so its centre is a mean and needn't be a level. Weight in a distant band can pull a mark far out, and the centre too.", "The shares of the highest filled and the lowest empty state are means over any states that are degenerate with them. Those within 0.3 eV can differ, since a flatter band nearby can outweigh that state.", "The remaining notes are on the crystal's structure and ground state.", "The gap of a halide in r²SCAN is typically 25 to 35% too narrow, by our tests."], "caution": "Some of these results are doubtful; see the notes after them.", "structure": {"cell": {"a": 4.883, "c": 12.482}, "sites": [["Al", "6b", 0, 0, 0], ["F", "18e", 0.4134, 0, 0.25]], "relaxed_in": "r²SCAN", "starting_structure": "a measured one from the Crystallography Open Database"}, "values": {"filled_shells": {"Al 3p": {"electrons_per_atom": 0.5, "centre_eV": -3.5, "lower_mark_eV": -4.7, "upper_mark_eV": -1.8}, "F 2p": {"electrons_per_atom": 5.7, "centre_eV": -1.88, "lower_mark_eV": -4.5, "upper_mark_eV": -0.4}}, "shares_within_0.3_eV_of_the_valence_band_top_percent": {"F 2p": 99}, "shares_within_0.3_eV_of_the_conduction_band_bottom_percent": {"Al 3p": 7, "F 2p": 2, "the rest": 91}, "shares_of_the_highest_filled_state_percent": {"F 2p": 100}, "shares_of_the_lowest_empty_state_percent": {"F 2p": 1, "the rest": 99}}, "ground_state": {"method": "r²SCAN", "program": "our DFT code", "energy_above_hull_meV_per_atom": 0, "magnetic_order": "none"}, "notes_on_the_results": {"notes": ["The rest of the states lies in shells that aren't named, such as most elements' outer s, or in no orbital, as between the atoms. At the conduction-band bottom it is so large that the named shells are a poor description."]}, "run_times": {"this_property": ["Our DFT code, r²SCAN single point with density of states (8 atoms, 6×6×6 k-mesh, 14×14×14 k-mesh for the density of states): 8 s on 16 vCPUs (Intel Xeon)."]}}